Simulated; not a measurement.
{"formula": "K2MgPb", "space_group": "Cmcm", "property": "electric field gradients and quadrupole couplings", "method": {"name": "r²SCAN", "program": "dft", "known_error": "In our tests on 74 crystals, 83 quadrupole couplings of various elements lay typically 10% from the measured ones, and within 25% four times in five, though small ones can be far off."}, "notes": ["The gradients are for atoms at rest. Vzz is the tensor's principal value of largest size. A coupling is the size of eQVzz/h, for the isotope's tabulated quadrupole moment Q (Stone, IAEA, INDC(NDS)-0833, 2021).", "Spin–orbit coupling is left out, which can move the gradients at and beside Pb. In our tests it moved some heavy elements' by next to nothing, and Bi's in Bi₂Se₃ by over half.", "We haven't compared a gradient at Pb with measurement, so the known error doesn't cover it.", "The remaining notes are on the crystal's structure and ground state.", "The ground state's two gaps alone don't show whether spin–orbit coupling has inverted the bands.", "Without spin–orbit coupling, the gap in r²SCAN of a compound of Pb, Bi or Po can be far wider than the real one, as it is in PbTe and Bi₂Te₃."], "structure": {"cell": {"a": 11.112, "b": 8.805, "c": 6.538}, "sites": [["K", "8g", 0.1717, 0.3621, 0.25], ["Mg", "4a", 0, 0, 0], ["Pb", "4c", 0, 0.7371, 0.25]], "relaxed_in": "r²SCAN", "starting_structure": "a calculated one, made by putting other elements into a structure from the Materials Project or the Crystallography Open Database and relaxing it with the learned potential PET-OMat"}, "values": {"sites": {"K": {"Vzz_1e21_V_per_m2": -1.03, "asymmetry": 0.51, "isotope": "39K", "quadrupole_coupling_size_MHz": 1.5, "highest_NQR_line_MHz": 0.784}, "Mg": {"Vzz_1e21_V_per_m2": -3.67, "asymmetry": 0.08, "Vzz_axis": "towards a neighbouring Pb", "isotope": "25Mg", "quadrupole_coupling_size_MHz": 17.7, "highest_NQR_line_MHz": 5.29}, "Pb": {"Vzz_1e21_V_per_m2": 7.55, "asymmetry": 0.31}}}, "ground_state": {"method": "r²SCAN", "program": "dft", "energy_above_hull_meV_per_atom": 0, "magnetic_order": "none"}, "notes_on_the_results": {"notes": ["Among the atoms of Mg, Vzz lies along 2 different directions."]}, "run_times": {"this_property": ["r²SCAN single point with electric field gradients, 2 runs (8 atoms): 10 s (576 k-points) and 23 s (1,344 k-points) on 16 vCPUs (Intel Xeon)."]}}